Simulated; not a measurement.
{"formula": "V8Zn", "space_group": "I4/mmm", "property": "relaxed structure and formation energy", "method": {"name": "r²SCAN", "program": "dft", "known_error": "On magnetic metals in our tests, it missed measured formation enthalpies by 0.08 eV per atom and volumes by 2% on average. Its competing phases and elements may have used any of our builds. Put on one zero, their energies agreed within 0.13 meV per atom in nine of ten, but about one magnetic run in fifty ended in another state."}, "notes": ["A learned potential took the relaxation's first steps, and DFT finished it. No distortion of lower symmetry was looked for, except any that an order of spins or orbitals brings, so the crystal may be unstable against one.", "The hull is built from a list of measured and predicted phases of these elements, in the same method. Most of those were relaxed by a learned potential and then loosely by DFT, which in a few left the potential's cell as it was.", "In our tests the cohesive energies of 22 transition metals missed by 0.4 eV per atom on average, and a compound carries its elements' errors in proportion.", "The states at the Fermi level are averaged over about 0.1 eV.", "A label such as V1 counts that element's sites, in the structure's order.", "The formation energy is relative to bcc V and hcp Zn.", "Our list of phases has no other structure of this formula, so none was compared."], "caution": "Some of these results are doubtful; see the notes after them.", "structure": {"cell": {"a": 8.881, "c": 3.077}, "sites": [["V", "8h", 0.33, 0.33, 0], ["V", "8i", 0.3345, 0, 0], ["Zn", "2a", 0, 0, 0]], "relaxed_in": "r²SCAN", "before_relaxation": {"source": "a calculated one from the Alexandria database", "space_group": "I4/mmm", "cell": {"a": 8.89, "c": 3.085}, "sites": [["V", "8h", 0.3292, 0.3292, 0], ["V", "8i", 0.3333, 0, 0], ["Zn", "2a", 0, 0, 0]]}}, "values": {"formation_energy_eV_per_atom": -0.008, "energy_above_hull_meV_per_atom": 13, "cohesive_energy_eV_per_atom": 4.32, "band_gap_eV": 0.0, "states_at_fermi_level_per_eV_per_atom": 1.04, "unenhanced_sommerfeld_coefficient_mJ_per_K2_per_mol_of_atoms": 2.45, "density_g_per_cm3": 6.47, "volume_Å3_per_atom": 13.48, "magnetic_order": "antiferromagnetic", "net_moment_μB_per_formula_unit": 0.0, "dimensions_of_bonding": 3, "is_polar": false, "nearest_neighbours_Å": {"V–V": 2.53, "V–Zn": 2.63}, "neighbours": {"V1": "12 V (6 at 2.53 to 2.60 and 6 at 2.93 to 3.08 Å) and 2 Zn at 2.63 Å", "V2": "13 V (8 at 2.59 to 2.60 and 5 at 2.93 to 3.08 Å) and 1 Zn at 2.97 Å", "Zn": "12 V (8 at 2.63 and 4 at 2.97 Å) and 2 Zn at 3.08 Å"}, "energy_above_that_mixture_meV_per_atom": 13}, "notes_on_the_results": {"notes": ["The relaxed crystal is itself among the listed phases, one from Alexandria.", "DFT often gives a metal weak moments that the real one lacks, so this one's may not be real.", "In its magnetic order, a distortion strains the crystal by up to 0.6%, which is averaged out in the structure that is given."]}, "run_times": {"relaxation_and_ground_state": ["The learned potential PET-OMat, first guess at the structure, which DFT may not use (9 atoms): 6 s on 4 vCPUs (AMD EPYC).", "r²SCAN single point, 23 runs: from 10 s (9 atoms, 375 k-points, light settings) to 79 s (9 atoms, 375 k-points, spin-polarised, light settings) on 4 vCPUs (AMD EPYC), summing to 15 min.", "r²SCAN single point, 14 runs (spin-polarised): from 15 s (9 atoms, 375 k-points, light settings) to 54 s (18 atoms, 384 k-points) on 16 vCPUs (AMD EPYC), summing to 5.8 min.", "r²SCAN relaxation, 2 runs (9 atoms, 375 k-points): 18 s (5 steps) and 21 s (7 steps) on 4 vCPUs (AMD EPYC).", "r²SCAN relaxation (18 atoms, 175 k-points, spin-polarised, 6 steps): 61 s on 16 vCPUs (AMD EPYC).", "r²SCAN single point with band energies (18 atoms, 384 k-points, bands at 266 k-points, spin-polarised): 1.8 min on 16 vCPUs (AMD EPYC).", "Together these used 3.3 vCPU-hours."]}}